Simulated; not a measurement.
{"material": "amorphous Si₅₉Al₃₀Zr₁₁ oxide", "nominal_atomic_percent": {"Al": 10.53, "O": 64.91, "Si": 20.7, "Zr": 3.86}, "how_its_cells_were_made": "The learned potential PET-MAD-S 1.6 cooled 6 melts of about 99 atoms (starting temperature 3700 to 4400 K) at 80 to 98 K/ps, with its pressure corrected to DFT's, to 45% of their starting temperature, and then to 300 K in a few ps. VASP, in r²SCAN+rVV10 without spin, then relaxed each glass's atoms and volume at 0 K. Springs kept the hot anions from pairing. So fast a quench leaves more disorder than a real glass has, and the composition may really crystallise or unmix.", "cell": "Number 6 of 6. One cell's values scatter about the glass's.", "atoms_in_the_cell": {"Al": 10, "O": 65, "Si": 21, "Zr": 4}, "structure": {"method": "A learned potential's quench, last relaxed in r²SCAN+rVV10 by our DFT code.", "cubic_cell_side_angstrom": 11.01, "positions_angstrom": {"Al": [[6.64, 0.34, 4.91], [10.26, 10.89, 10.28], [0.07, 3.2, 3.21], [1.29, 9.37, 8.41], [5.26, 0.76, 7.57], [9.32, 3.57, 1.24], [8.49, 4.92, 4.28], [1.26, 5.94, 4.18], [4.6, 5.43, 7.63], [2.45, 4.47, 10.39]], "O": [[8.06, 5.18, 1.08], [4.12, 3.34, 3.35], [8.65, 6.53, 3.28], [6.98, 3.94, 10.09], [0.37, 1.02, 10.86], [4.33, 3.88, 6.58], [9.0, 5.46, 5.84], [5.7, 8.76, 10.02], [3.35, 4.07, 0.8], [9.25, 9.96, 7.18], [9.45, 10.22, 0.62], [9.6, 7.42, 7.68], [10.78, 10.32, 5.05], [8.35, 0.32, 5.38], [1.79, 1.03, 5.37], [9.49, 4.01, 3.11], [2.42, 6.33, 5.39], [3.43, 8.82, 5.7], [1.43, 3.17, 9.94], [8.77, 5.14, 8.5], [0.01, 1.53, 3.64], [1.42, 5.87, 2.45], [10.19, 2.29, 6.72], [5.82, 3.95, 1.43], [8.14, 7.95, 1.12], [0.84, 4.14, 4.55], [5.45, 8.02, 1.65], [1.22, 8.11, 0.84], [6.22, 1.4, 3.57], [3.07, 8.05, 2.92], [2.3, 2.41, 7.38], [9.95, 8.7, 2.73], [9.81, 3.31, 10.58], [0.22, 3.19, 1.47], [3.5, 4.47, 8.83], [6.01, 1.5, 6.12], [0.1, 5.15, 7.31], [6.89, 4.26, 4.43], [8.26, 2.21, 1.51], [3.12, 9.91, 1.16], [1.17, 10.96, 7.7], [1.44, 5.8, 10.74], [8.1, 9.03, 9.33], [1.64, 10.39, 3.29], [3.93, 6.93, 7.41], [10.94, 6.99, 4.54], [8.79, 8.58, 5.03], [5.89, 6.2, 10.86], [2.32, 9.47, 9.75], [4.7, 2.07, 8.6], [7.78, 10.25, 2.6], [6.25, 5.25, 7.94], [3.75, 0.18, 7.0], [5.29, 7.73, 4.22], [10.29, 6.32, 1.1], [4.27, 10.17, 3.62], [4.4, 5.78, 2.62], [3.62, 7.54, 10.94], [7.57, 2.9, 7.79], [6.74, 10.93, 10.95], [9.2, 0.73, 9.19], [5.98, 9.89, 5.53], [6.53, 10.85, 8.33], [1.52, 8.1, 7.28], [10.67, 9.36, 9.24]], "Si": [[4.75, 9.14, 4.85], [4.55, 7.34, 2.84], [0.92, 6.51, 1.05], [2.54, 8.76, 0.13], [6.59, 4.83, 0.32], [9.61, 5.82, 7.3], [2.97, 9.68, 2.75], [5.21, 7.67, 0.08], [0.24, 2.62, 10.87], [9.37, 8.84, 8.38], [6.77, 9.94, 9.68], [9.3, 10.02, 5.56], [0.79, 0.32, 4.28], [2.28, 0.73, 6.89], [2.76, 7.52, 6.45], [7.39, 4.31, 8.55], [9.68, 7.72, 3.99], [4.31, 4.27, 2.03], [8.81, 6.56, 1.58], [3.72, 3.1, 7.93], [8.82, 9.34, 1.74]], "Zr": [[7.01, 0.86, 1.69], [0.63, 3.49, 6.5], [8.6, 1.27, 7.51], [5.47, 3.06, 4.78]]}}, "density": {"method": "The volume that VASP's r²SCAN+rVV10 gave after the learned potential's quench.", "known_error": "It was 4% from the measured density (root mean square) in 45 oxide glasses and dense films.", "g_per_cm3": 2.82}, "thermal_conductivity": {"method": "Calculated by the harmonic theory of Allen and Feldman, in r²SCAN+rVV10 without spin, by our plane-wave PAW DFT code. That relaxed the cell's atoms again at its volume, to 0.003 eV/Å, and found its force constants by perturbation theory, at 500 eV and Γ. They were interpolated to 4×4×4 wavevectors, with the long-ranged forces of the Born charges. A mode's diffusivity sums its couplings to the others by the heat flux, and we gave that sum's delta function a Gaussian's standard deviation of 1.4 meV, which is four spacings of the lower half of the modes. The modes have Bose–Einstein statistics, and the structure is frozen at every temperature. Anharmonicity, the long free paths of sound waves, any electrons' heat and a film's interfaces are left out.", "known_error": "It usually reads low, and it failed its check on films. For about 55 bulk oxide glasses at room temperature, it gave a median 0.8 of the measured value, and 0.65 to 1.1 for eight in ten. About a quarter of those were measured as diffusivities, which we multiplied by our own heat capacities. For 19 oxide and nitride films the median was 0.8 too, but that range was 0.5 to 1.6, and it predicted the changes between one laboratory's films no better than assuming none. In–Zn and In–Ga–Zn oxides read 0.45 to 0.75, and no oxide of Hf or Zr could be checked. Other temperatures are nearly unchecked, and the cold values can be much lower still, as Si₃N₄'s was at 100 K.", "at_300_k_w_per_m_k": 0.866, "along_x_y_and_z_at_300_k_w_per_m_k": [0.839, 0.919, 0.84], "by_temperature_w_per_m_k": {"100 K": 0.423, "150 K": 0.596, "200 K": 0.715, "250 K": 0.801, "300 K": 0.866, "400 K": 0.954, "500 K": 1.01, "600 K": 1.04}}, "dielectric_response": {"method": "Perturbation theory in r²SCAN+rVV10 by our DFT code, on a shifted 2×2×2 mesh, with the ions' part from the harmonic modes at Γ. One soft mode can dominate that part in a cell.", "known_error": "These weren't themselves checked against measurements. In 356 oxide cells both constants were a median 2% above those of a method in VASP, whose static constant erred by about 25% against measured oxides. That one was 1.6 to 1.8 times too high for five of nine films with much La or Zr, and only 0.4 to 0.6 of the four highest measured constants, those of Nb₂O₅, SrTa₂O₆, LaLuO₃ and a bismuth borate.", "electronic_dielectric_constant": 2.55, "static_dielectric_constant": 6.06, "mean_born_charges_e": {"Al": 2.78, "O": -1.73, "Si": 3.24, "Zr": 4.19}}, "run_times": ["r²SCAN+rVV10 relaxation, perturbation theory with a field and Allen–Feldman sums in our DFT code (100 atoms): 434 s on 16 vCPUs (AMD EPYC)."]}